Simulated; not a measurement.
{"formula": "HgCdSe2", "space_group": "Cm", "property": "refractive index and optical absorption", "method": {"name": "r²SCAN+rVV10 by independent particles, moved to HSE06's gap, without excitons, local fields, phonons or spin–orbit coupling", "program": "dft", "known_error": "In our tests on 54 crystals with direct gaps over 1.2 eV, it missed the refractive index measured below the gap by 3% on average, while Abbe numbers were about a quarter too high, and absorption near the edge was often only half the measured."}, "notes": ["The remaining notes are on the crystal's structure and ground state.", "The ground state's two gaps alone don't show whether spin–orbit coupling has inverted the bands."], "caution": "Some of these results are doubtful; see the notes after them.", "structure": {"cell": {"a": 16.008, "b": 4.331, "c": 7.487, "beta": 117.76}, "sites": [["Hg", "2a", 0, 0, 0], ["Hg", "2a", 0.249, 0, 0.5837], ["Cd", "2a", 0.4988, 0, 0.4993], ["Cd", "2a", 0.7498, 0, 0.0858], ["Se", "2a", 0.0607, 0, 0.3967], ["Se", "2a", 0.312, 0, 0.3114], ["Se", "2a", 0.563, 0, 0.8946], ["Se", "2a", 0.8118, 0, 0.8143]], "relaxed_in": "r²SCAN+rVV10", "starting_structure": "a calculated one from the Alexandria database"}, "values": {"refractive_index_at_long_wavelengths": 2.88, "electronic_permittivity": 8.29, "refractive_index_at_589_nm": 2.8, "refractive_index_at_589_nm_by_polarisation": {"at 19° from c": 2.79, "at 47° from a": 2.81, "along b": 2.81}, "birefringence_at_long_wavelengths": 0.035, "birefringence_at_589_nm": 0.021, "abbe_number": null, "onset_of_direct_absorption_at_1_per_μm_eV": 0.71, "onset_above_band_gap_eV": 0.04, "onset_of_direct_absorption_at_10_per_μm_eV": 2.23, "direct_absorption_at_589_nm_per_μm": 9.3, "efficiency_of_an_ideal_solar_cell_0.5_μm_thick_by_direct_absorption_percent": 21.3}, "ground_state": {"method": "r²SCAN+rVV10", "program": "dft", "energy_above_hull_meV_per_atom": 19, "magnetic_order": "none"}, "notes_on_the_results": {"notes": ["Every transition is moved up by 0.49 eV, which makes the least direct gap 0.67 eV, as in HSE06. That is also its band gap.", "The transition across r²SCAN+rVV10's least direct gap, at Γ, is allowed: its Kane energy 2|p|²/m is 5.91 eV, as a mean over polarisations. That is summed over the 2 transitions within about 0.03 eV of the lowest. Another strong transition lies only 0.08 eV higher, and isn't counted.", "Some polarisation reaches 1 per μm at 0.68 eV, and at 0.76 eV all of them do, a spread of 0.08 eV. The first polarisation lies along b and the last nearly perpendicular to the bc plane, 90° apart.", "Up to 8 eV, the mean ε₂, smoothed, has peaks of 7.3 at 4.6 eV and 9.8 at 6.9 eV.", "Light of 589 nm lies above the direct gap, so the index there is the real part of a complex one, which we haven't tested and which can change fast with the wavelength. The mean index rises by 0.0630 from 656 to 486 nm, for an Abbe number of 28.6, which doesn't count, since the crystal absorbs at or near those wavelengths.", "Sunlight (AM1.5G) offers 61.1 mA/cm² above the band gap of 0.67 eV, of which a film 500 nm thick on a mirror, with no reflection at its front, absorbs 59.2. With only the radiative loss of a perfect absorber with that gap, a film's efficiency would be 21.3%. That is as uncertain as the absorption near the edge.", "The shift exceeds the gap that it corrects, so the strength of the absorption near the edge is uncertain. If p, d or f levels of Hg form a band edge, spin–orbit coupling mixes them, which can shrink the spread between polarisations.", "Spin–orbit coupling, which is left out, narrows the least direct gap by 0.13 eV, and may move the onsets by as much.", "The onsets share the error of HSE06's gap. In our tests on 27 semiconductors to which it gave under 1 eV, HSE06 missed the measured gap by 0.2 eV on average.", "The remaining notes are on the crystal's structure and ground state.", "In r²SCAN+rVV10, a gap as narrow as this crystal's is often half the real one, or less."]}, "run_times": {"this_property": ["HSE06 single point with band energies, 2 runs (8 atoms, 80 k-points): 70 s (bands at 5 k-points) and 1.9 min (bands at 1 k-point) on 16 vCPUs.", "r²SCAN+rVV10 single point with independent-particle optics, 2 runs (8 atoms, 135 k-points): 54 s (1 k-point for the optics, 11 empty bands) and 15 min (42 empty bands) on 4 vCPUs (AMD EPYC).", "Together these used 1.9 vCPU-hours."]}}